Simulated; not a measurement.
{"formula": "Hg5Se4S", "space_group": "R3m", "property": "surface energy and work function", "of": {"face": "(0 1 -1 2)", "terminations": ["half a plane of Hg, with Se at 0.36 Å, Hg at 0.73 Å, Se at 1.09 Å, Hg at 1.46 Å, Se at 1.82 Å, Hg at 2.19 Å and S at 2.56 Å beneath it as cut", "half a plane of Hg, with Se at 0.37 Å, Hg at 0.77 Å and S at 1.13 Å beneath it as cut"]}, "method": {"name": "r²SCAN+rVV10 on a slab", "program": "dft", "known_error": "In our r²SCAN tests, work functions were 0.2 eV too low on average and up to 0.7 (37 faces of 16 crystals), and five elements' mean surface energies within 21% of measurement; compounds' are untested."}, "notes": ["The surface stress is rough: in our test on one face of a metal, it went from 0.8 to 1.9 N/m with the mesh and the thickness.", "The cut leaves half of one plane on each side, and a face that ends in a whole plane can have very different values.", "The cut breaks 7.2 Hg–Se (2.65 to 2.67 Å) and 2.0 Hg–S (2.59 Å) bonds per nm², for the two new faces together.", "The slab's two sides differ, so its energy and stress are their means, and any pair of numbers is in the order of the terminations.", "The slab is bare and stoichiometric. A learned potential (PET-OMat) chose its cut and starting positions, from which r²SCAN+rVV10 relaxed it, with its middle held. A reconstruction may have been missed, and no other thickness was tried.", "The values leave out spin–orbit coupling."], "caution": "Some of these results are doubtful; see the notes after them.", "values": {"mean_surface_energy_J_per_m2": 0.46, "work_function_eV": [5.53, 4.28], "mean_tensile_surface_stress_averaged_over_directions_N_per_m": 0.1, "outer_atoms_move_out_from_slab_middle_A": [{"Hg": -0.36}, {"Hg": -0.82}]}, "structure": {"cell": {"a": 4.307, "c": 52.844}, "sites": [["Hg", "3a", 0, 0, 0], ["Hg", "3a", 0, 0, 0.1977], ["Hg", "3a", 0, 0, 0.3956], ["Hg", "3a", 0, 0, 0.5987], ["Hg", "3a", 0, 0, 0.7966], ["Se", "3a", 0, 0, 0.1475], ["Se", "3a", 0, 0, 0.5485], ["Se", "3a", 0, 0, 0.7464], ["Se", "3a", 0, 0, 0.9495], ["S", "3a", 0, 0, 0.3473]], "relaxed_in": "r²SCAN+rVV10", "starting_structure": "a calculated one from the Alexandria database", "slab": {"atoms": 60, "thickness_A": 11.1, "surface_cell": {"a": 8.61, "b": 17.79, "gamma": 90.0}}}, "ground_state": {"method": "r²SCAN+rVV10", "program": "dft", "energy_above_hull_meV_per_atom": 32, "magnetic_order": "none"}, "notes_on_the_results": {"notes": ["Relaxing forms new Se–Se bonds of 2.34 Å.", "It moves Hg atoms by up to 2.8 Å, so the values are of a face that has rearranged, and may no longer end as it was cut.", "The slab has a gap of 0.16 eV, at whose middle the Fermi level is taken.", "Another cut of this face gives 0.4 J/m², as the mean of its two sides.", "The remaining notes are on the crystal's structure and ground state.", "The ground state's bands, in r²SCAN+rVV10, touch or overlap only slightly, and that functional can close a real gap."]}, "run_times": {"this_property": ["The learned potential PET-OMat, first guess at the structure, which DFT may not use (10 atoms): 7 s on 4 vCPUs (AMD EPYC).", "The learned potential PET-OMat, screening and relaxations of candidate slabs, 3 runs (at most 112 atoms): from 1.9 min (1 face) to 6.3 min (14 faces) on 16 vCPUs (AMD EPYC), summing to 11 min.", "r²SCAN+rVV10 relaxation in a fixed cell, 6 runs (cell with vacuum): from 2.8 min (30 atoms, 27 k-points, 7 steps) to 15 min (60 atoms, 15 k-points, 14 steps) on 16 vCPUs (AMD EPYC), summing to 47 min.", "r²SCAN+rVV10 single point, 11 runs: from 85 s (10 atoms, 936 k-points) to 4.5 min (60 atoms, 28 k-points, cell with vacuum) on 16 vCPUs (AMD EPYC), summing to 30 min.", "r²SCAN+rVV10 single point with band energies, 6 runs (cell with vacuum): from 2.6 min (30 atoms, 52 k-points, bands at 26 k-points) to 7.2 min (60 atoms, 28 k-points, bands at 17 k-points) on 16 vCPUs (AMD EPYC), summing to 30 min.", "Together these used 32 vCPU-hours.", "These runs were for 6 cuts of its faces together."]}}